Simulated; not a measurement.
{"material": "amorphous SiO₂/largely crystalline HfO₂ with an oxide layer of 50% Dy and 50% Li", "family": "dipole layers between amorphous silica and largely crystalline hafnia", "design": {"dopant": "Li", "codopant": "Dy", "share": 50}, "added_cations_1e14_per_cm2": {"Dy": 3.63, "Li": 3.63}, "method": "Learned potentials made this structure. NEP89 quenched the two films, and PET-MAD relaxed them, and then, with every mass set to 25 u, melted the middle of the stack at 5000 K, held it at 3200 K for 4.5 ps, cooled it to 1400 K in 9 ps and then to 100 K, and relaxed it. r²SCAN in our DFT code at 500 eV (PAW, Γ point, dipole correction) then relaxed it for up to 12 steps, towards 0.12 eV/Å. Atoms tagged 0 stayed where the potentials put them, and those tagged 2 moved as one body. The undoped stacks' and crystalline oxides' values were calculated beforehand in our DFT code, with the same PAW files. A threshold shift is the vacuum step of a blank, which is the same stack with a layer of HfO₂, less this stack's. The learned potential is poor for open 4f shells, so it melted Y in place of Dy, and only the DFT relaxation tells the two apart. There Dy is trivalent, with its 4f electrons held in the core, so their levels are left out of the gap.", "check_against_measurements": "This method missed its check: for six elements, differences between mean shifts were 0.32 V off, where 0.25 was allowed and predicting no change gives 0.44. That supports a large change's direction, and not its size. The other quantities are unchecked. Measured with Dy alone, in other stacks: about −0.25 V from a 1 nm cap, of which an unknown share reached the interface (Van Elshocht et al., Journal of Vacuum Science and Technology B 27, 209, 2009). No measured shift was compared for Li.", "limits": "There is no silicon channel, gate metal or fixed charge, and the layer was put at the interface by hand. The potentials have no explicit long-range electrostatics. PET-MAD's energies favour large dipoles more than r²SCAN's do, so it probably exaggerates differences between layers. The slab's free faces can set its gap. The melt's height is fixed by an assumed volume for each oxide, which the added thickness mostly repeats.", "note": "This is one small glass. Its step scatters from glass to glass by 0.6 to 1.2 V, depending on the layer, so only the mean of many is a prediction. A state's shares are as our DFT code divides it among the atoms, and another division would give other shares.", "caution": "Some of these results are doubtful; see the notes after them.", "zero_of_the_shifts": "The blank only adds HfO₂ to HfO₂, which should shift nothing, yet its vacuum step lies 0.26 ± 0.05 V from that of the stack with no layer, for an unknown cause. So the zero of these shifts is unsure by about that much, and those from the blank were mostly more negative than the measured ones.", "threshold_shift_of_all_cells_V": {"mean": -0.614, "standard_error": 0.071, "cells": 128, "mean_from_the_stack_with_no_layer": -0.349}, "r2SCAN": {"vacuum_step_hafnia_less_silica_eV": -0.486, "slab_gap_eV": 4.531, "highest_filled_state_shares": {"Si": 0.0, "O": 0.95, "Hf": 0.05, "Li": 0.0, "Dy": 0.0}, "lowest_empty_state_shares": {"Si": 0.01, "O": 0.42, "Hf": 0.56, "Li": 0.0, "Dy": 0.01}, "threshold_shift_V": -1.596, "largest_force_left_eV_per_angstrom": 0.105, "dopants": {"Dy": {"effective_coordination_number": 5.25, "oxygen_bond_angstrom": 2.256, "share_of_its_oxygens_on_Si": 0.47, "share_of_its_oxygens_on_Hf": 0.59}, "Li": {"effective_coordination_number": 2.92, "oxygen_bond_angstrom": 1.938, "share_of_its_oxygens_on_Si": 0.75, "share_of_its_oxygens_on_Hf": 0.33}}, "Si_O_Si_bridges": 42, "oxygens_on_one_Si": 12, "O_O_bonds": 0}, "structure_from_the_learned_potentials": {"cell_angstrom": [10.5, 10.5, 28.0], "elements": "Si Si Si O O Si O Si O O O O O Si O Si O Si O O O Si O O Si O O O O O Si Si Si O Si Si O Si O O O O Si O Si O O O O O Si Si O O O Si Si O O O Si O O Si O O O O O O O O Hf O O O Hf O O O O O O O O O O O Hf Hf O O O O Hf O Hf Hf Hf Hf Hf O O O O Hf O Hf O Hf Hf O O O O Hf O O Hf O Hf Hf Hf O O Hf Hf O Hf Hf O O O O Hf O O O O O O O O O O Li O O O Li O Dy Li O O Dy Dy Li O Dy", "tags": "1000001001111010101000100000111111001100000110100011111111101111011010001222122122122221111112211121212112121222112111222112211122122121112212211111111111111111", "positions_angstrom": [[6.474, 8.62, 13.167], [4.351, 6.326, 8.645], [2.448, 8.462, 7.796], [2.838, 4.144, 5.956], [7.627, 9.33, 5.098], [5.653, 1.527, 7.545], [4.978, 0.967, 8.87], [7.677, 0.293, 5.793], [6.146, 0.677, 6.226], [3.172, 5.367, 12.611], [9.105, 0.742, 15.296], [3.932, 6.252, 10.207], [5.416, 9.782, 12.84], [7.079, 5.138, 5.898], [1.462, 0.188, 14.511], [1.261, 4.443, 6.206], [2.398, 4.138, 10.214], [0.442, 7.311, 6.147], [4.06, 10.214, 10.795], [1.574, 8.473, 6.413], [0.241, 3.421, 5.405], [9.214, 2.897, 5.721], [8.046, 5.613, 14.576], [8.537, 1.519, 5.062], [8.112, 7.9, 5.728], [5.745, 7.101, 8.487], [7.882, 7.853, 7.349], [10.353, 6.924, 7.598], [9.352, 3.704, 13.229], [2.392, 1.318, 9.505], [0.187, 7.347, 9.177], [2.694, 1.311, 14.358], [8.418, 7.206, 11.091], [0.676, 5.991, 9.89], [7.291, 6.694, 8.338], [4.309, 4.074, 6.634], [5.598, 7.381, 13.716], [8.513, 9.735, 15.368], [3.362, 9.729, 8.144], [4.557, 2.524, 6.947], [8.149, 4.062, 5.337], [8.451, 0.153, 7.21], [8.473, 1.536, 8.079], [9.636, 7.975, 10.279], [3.577, 0.286, 9.354], [7.405, 5.312, 7.49], [1.383, 8.434, 9.05], [3.285, 7.091, 7.71], [7.002, 2.208, 8.149], [9.685, 7.836, 5.294], [4.652, 0.48, 12.113], [8.302, 4.874, 13.18], [7.776, 6.422, 9.824], [7.422, 8.232, 11.864], [10.057, 1.555, 11.796], [9.241, 2.431, 10.72], [6.259, 3.221, 11.66], [9.101, 1.285, 9.532], [4.925, 3.937, 10.973], [4.376, 4.826, 8.069], [3.576, 4.94, 11.138], [9.667, 8.563, 15.337], [6.718, 4.256, 12.882], [0.939, 4.46, 9.47], [0.984, 4.418, 7.826], [7.72, 3.035, 10.918], [1.882, 2.74, 14.272], [9.368, 2.627, 7.319], [7.423, 9.301, 14.291], [7.318, 6.586, 5.164], [1.026, 5.926, 5.568], [5.529, 4.662, 5.709], [1.517, 9.845, 18.837], [3.94, 6.409, 21.116], [6.427, 1.162, 22.875], [3.94, 9.908, 21.117], [6.791, 2.885, 18.785], [6.469, 6.409, 20.918], [1.222, 6.405, 20.939], [5.388, 4.693, 19.243], [6.426, 4.66, 22.872], [3.627, 1.155, 22.936], [2.643, 1.033, 18.847], [8.867, 8.156, 22.938], [1.181, 4.655, 22.895], [6.427, 8.165, 22.868], [9.196, 2.902, 21.123], [8.196, 2.881, 17.145], [4.149, 1.237, 17.413], [1.585, 6.442, 18.784], [2.641, 8.148, 19.137], [7.904, 4.616, 18.955], [5.704, 6.3, 17.117], [6.469, 9.916, 20.914], [2.478, 6.406, 22.518], [5.308, 9.995, 17.302], [9.407, 8.192, 17.683], [9.467, 4.475, 17.362], [10.314, 1.154, 21.418], [9.381, 1.194, 17.552], [7.72, 9.907, 22.503], [2.608, 9.581, 16.953], [1.223, 9.907, 20.937], [0.126, 4.976, 15.806], [3.836, 1.144, 15.445], [2.478, 2.904, 22.518], [8.018, 9.706, 16.95], [10.311, 4.653, 21.421], [5.364, 1.157, 19.274], [7.719, 6.406, 22.505], [2.478, 9.906, 22.519], [9.196, 9.904, 21.121], [7.872, 8.187, 19.025], [0.088, 1.152, 19.294], [6.471, 2.905, 20.915], [1.537, 2.87, 18.804], [2.889, 2.96, 17.294], [7.88, 1.056, 18.896], [7.719, 2.903, 22.504], [3.627, 8.156, 22.934], [5.058, 4.658, 21.399], [4.088, 4.567, 17.617], [6.884, 6.354, 18.806], [1.224, 2.9, 20.936], [3.942, 2.907, 21.119], [6.618, 9.888, 18.81], [1.301, 8.857, 15.611], [2.627, 4.634, 19.14], [5.057, 8.16, 21.397], [5.059, 1.158, 21.398], [0.094, 9.982, 17.343], [1.182, 8.157, 22.895], [8.865, 4.653, 22.936], [0.121, 4.736, 19.03], [10.312, 8.156, 21.42], [5.409, 8.119, 19.268], [0.698, 7.38, 17.076], [0.063, 8.161, 19.347], [1.183, 1.158, 22.895], [8.869, 1.152, 22.937], [0.205, 2.692, 17.266], [9.197, 6.406, 21.126], [3.626, 4.658, 22.933], [5.431, 2.868, 17.323], [3.371, 1.059, 12.883], [9.501, 6.475, 15.362], [5.728, 1.712, 11.943], [8.566, 6.401, 17.251], [2.218, 7.458, 14.591], [3.573, 7.238, 13.222], [10.255, 3.552, 10.078], [5.925, 5.661, 14.981], [3.469, 2.853, 9.323], [4.122, 4.679, 15.487], [8.8, 6.017, 12.107], [10.348, 1.973, 13.916], [4.155, 8.078, 17.507], [0.801, 0.854, 10.356], [2.944, 6.226, 17.24], [2.115, 5.086, 14.831]]}, "structure_after_r2SCAN": {"cell_angstrom": [10.5, 10.5, 28.0], "elements": "Si Si Si O O Si O Si O O O O O Si O Si O Si O O O Si O O Si O O O O O Si Si Si O Si Si O Si O O O O Si O Si O O O O O Si Si O O O Si Si O O O Si O O Si O O O O O O O O Hf O O O Hf O O O O O O O O O O O Hf Hf O O O O Hf O Hf Hf Hf Hf Hf O O O O Hf O Hf O Hf Hf O O O O Hf O O Hf O Hf Hf Hf O O Hf Hf O Hf Hf O O O O Hf O O O O O O O O O O Li O O O Li O Dy Li O O Dy Dy Li O Dy", "tags": "1000001001111010101000100000111111001100000110100011111111101111011010001222122122122221111112211121212112121222112111222112211122122121112212211111111111111111", "positions_angstrom": [[6.516, 8.477, 13.056], [4.351, 6.326, 8.645], [2.448, 8.462, 7.796], [2.838, 4.144, 5.956], [7.627, 9.33, 5.098], [5.653, 1.527, 7.545], [4.988, 0.973, 8.868], [7.677, 0.293, 5.793], [6.146, 0.677, 6.226], [3.335, 5.109, 12.538], [9.36, 0.346, 15.048], [3.958, 6.196, 10.215], [5.575, 9.759, 12.904], [7.079, 5.138, 5.898], [1.607, -0.15, 14.335], [1.261, 4.443, 6.206], [2.431, 4.064, 10.128], [0.442, 7.311, 6.147], [4.357, 9.945, 10.692], [1.574, 8.473, 6.413], [0.241, 3.421, 5.405], [9.214, 2.897, 5.721], [8.121, 5.23, 14.399], [8.537, 1.519, 5.062], [8.112, 7.9, 5.728], [5.745, 7.101, 8.487], [7.882, 7.853, 7.349], [10.353, 6.924, 7.598], [9.311, 3.513, 12.675], [2.538, 1.185, 9.752], [0.223, 7.304, 9.172], [2.78, 0.994, 14.126], [8.451, 7.192, 11.018], [0.682, 5.938, 9.89], [7.291, 6.694, 8.338], [4.309, 4.074, 6.634], [5.598, 7.221, 13.473], [8.776, 9.341, 15.116], [3.362, 9.729, 8.144], [4.557, 2.524, 6.947], [8.149, 4.062, 5.337], [8.451, 0.153, 7.21], [8.473, 1.536, 8.079], [9.668, 7.958, 10.24], [3.683, 0.17, 9.407], [7.405, 5.312, 7.49], [1.427, 8.378, 9.068], [3.285, 7.091, 7.71], [7.002, 2.208, 8.149], [9.685, 7.836, 5.294], [4.77, 0.31, 12.022], [8.327, 4.727, 12.9], [7.818, 6.363, 9.788], [7.405, 8.213, 11.699], [10.14, 1.398, 11.854], [9.32, 2.341, 10.804], [6.278, 3.088, 11.445], [9.125, 1.266, 9.52], [4.94, 3.769, 10.725], [4.376, 4.826, 8.069], [3.64, 4.791, 11.018], [9.903, 8.148, 15.027], [6.711, 4.223, 12.592], [0.943, 4.402, 9.462], [0.984, 4.418, 7.826], [7.719, 2.881, 10.753], [2.023, 2.445, 14.09], [9.368, 2.627, 7.319], [7.556, 8.893, 14.212], [7.318, 6.586, 5.164], [1.026, 5.926, 5.568], [5.529, 4.662, 5.709], [1.865, 9.354, 18.515], [4.302, 5.892, 20.774], [6.789, 0.646, 22.533], [4.302, 9.391, 20.776], [7.083, 2.367, 18.451], [6.831, 5.892, 20.576], [1.584, 5.888, 20.598], [5.721, 4.176, 18.894], [6.788, 4.143, 22.531], [3.99, 0.638, 22.594], [2.979, 0.537, 18.516], [9.229, 7.64, 22.597], [1.544, 4.138, 22.554], [6.789, 7.648, 22.526], [9.558, 2.385, 20.782], [8.494, 2.363, 16.822], [4.444, 0.733, 17.053], [1.885, 5.938, 18.43], [2.968, 7.624, 18.757], [8.217, 4.098, 18.623], [5.955, 5.815, 16.777], [6.831, 9.399, 20.572], [2.841, 5.889, 22.177], [5.609, 9.496, 16.946], [9.708, 7.67, 17.377], [9.707, 3.964, 17.074], [10.676, 0.637, 21.077], [9.685, 0.676, 17.278], [8.082, 9.39, 22.161], [2.898, 9.105, 16.628], [1.586, 9.39, 20.596], [0.149, 4.249, 15.248], [4.01, 0.754, 15.109], [2.84, 2.387, 22.177], [8.355, 9.268, 16.722], [10.673, 4.136, 21.079], [5.693, 0.647, 18.926], [8.082, 5.89, 22.164], [2.84, 9.389, 22.178], [9.558, 9.388, 20.78], [8.185, 7.671, 18.712], [0.442, 0.642, 18.955], [6.833, 2.388, 20.574], [1.857, 2.382, 18.464], [3.183, 2.47, 16.975], [8.203, 0.566, 18.62], [8.081, 2.386, 22.163], [3.989, 7.639, 22.593], [5.42, 4.141, 21.058], [4.41, 4.055, 17.266], [7.181, 5.852, 18.455], [1.586, 2.383, 20.595], [4.304, 2.39, 20.778], [6.926, 9.385, 18.466], [1.521, 8.531, 15.288], [2.963, 4.16, 18.795], [5.419, 7.643, 21.055], [5.421, 0.641, 21.057], [0.413, 9.447, 17.046], [1.545, 7.64, 22.554], [9.228, 4.136, 22.595], [0.451, 4.223, 18.673], [10.674, 7.639, 21.079], [5.724, 7.612, 18.901], [0.907, 6.738, 16.679], [0.412, 7.628, 18.993], [1.545, 0.641, 22.554], [9.231, 0.636, 22.596], [0.492, 2.196, 16.927], [9.559, 5.889, 20.785], [3.988, 4.141, 22.592], [5.729, 2.352, 16.976], [3.349, 0.769, 12.606], [9.684, 5.989, 15.072], [5.728, 1.625, 11.868], [8.836, 5.885, 16.951], [2.446, 7.122, 14.314], [3.683, 7.025, 12.908], [10.326, 3.464, 10.1], [5.972, 5.381, 14.577], [3.567, 2.697, 9.417], [4.366, 4.171, 15.157], [8.846, 6.032, 12.058], [10.385, 2.116, 14.018], [4.445, 7.586, 17.141], [1.161, 0.808, 10.921], [3.188, 5.693, 16.822], [2.351, 4.822, 14.693]]}, "notes_on_the_results": {"known_limit": "Where our DFT code holds a lanthanide's 4f shell in the core, it uses pslibrary's PAW files with an added f projector. That projector was set by agreement with VASP, so a repeat in VASP isn't wholly independent. "}, "run_times": ["melt and quench of 2 cells with the learned potential PET-MAD, 64 runs (160 atoms): 2,082 to 7,195 s each on 4 vCPUs (AMD EPYC, Intel Xeon).", "r²SCAN relaxation in our DFT code, 128 runs (160 atoms): 103 to 866 s each on 16 vCPUs (AMD EPYC, Intel Xeon).", "HSE06 single point in our DFT code, 4 runs (160 atoms): 633 to 886 s each on 16 vCPUs (AMD EPYC, Intel Xeon)."]}